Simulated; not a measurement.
{"formula": "Sr2YCu2CoO7", "space_group": "Ima2", "property": "magnetic ground state among collinear orders", "method": {"name": "r²SCAN+U (U = 2.3 eV on Co)", "program": "dft", "known_error": "On oxides and halides with a U in our tests, it told rightly whether a magnet has a net moment or is an antiferromagnet in 158 of 184, missed measured ordered moments by 0.3 μB on average, and gave an order to 10 of 11 that really have none."}, "notes": ["The moments are spins alone, and a site's is that within a sphere whose radius is about 0.4 of its atom's shortest bond.", "A label such as O4 counts that element's sites, in the structure's order.", "r²SCAN binds monovalent Cu in oxides too weakly against divalent Cu and the metal, by about 0.1 eV for each Cu atom in our test against measurement. So it makes Cu₂O unstable against CuO and Cu, though the real one is stable."], "caution": "Some of these results are doubtful; see the notes after them.", "values": {"magnetic_order": "antiferromagnetic", "kind_of_order_is_decided_in_this_method": true, "net_moment_μB_per_formula_unit": 0.0, "site_moments_μB": {"Cu": [0.51, -0.51], "Co": [2.75, -2.75], "O4": [0.23, -0.23]}, "list_of_orders": [{"order": "the ground state's order (spins opposed in all of the Co–Co pairs at 3.37 Å, all at 4.33 Å and all at 11.48 Å)", "energy_meV_per_magnetic_atom": -51}, {"order": "spins opposed in all of the Co–Co pairs at 3.37 Å, all at 4.33 Å and none at 11.48 Å", "energy_meV_per_magnetic_atom": -45}, {"order": "parallel spins on Co with Cu opposed", "energy_meV_per_magnetic_atom": -43}, {"order": "spins opposed in all of the Co–Co pairs at 3.37 Å, none at 4.33 Å and half at 11.48 Å (0.4 μB on Cu)", "energy_meV_per_magnetic_atom": -11.3}, {"order": "parallel spins (0.1 μB on Cu)", "energy_meV_per_magnetic_atom": 0}]}, "structure": {"cell": {"a": 22.833, "b": 5.439, "c": 5.383}, "sites": [["Sr", "8c", 0.1513, 0.0095, 0], ["Y", "4a", 0, 0, 0.0012], ["Cu", "8c", 0.0715, 0.5001, 0.0016], ["Co", "4b", 0.25, 0.5611, 0.9619], ["O", "4b", 0.25, 0.6142, 0.6071], ["O", "8c", 0.062, 0.2478, 0.2495], ["O", "8c", 0.0646, 0.7488, 0.2529], ["O", "8c", 0.1745, 0.0332, 0.5157]], "relaxed_in": "r²SCAN+U (U = 2.3 eV on Co)", "starting_structure": "a calculated one from the Materials Project"}, "ground_state": {"method": "r²SCAN+U", "program": "dft", "energy_above_hull_meV_per_atom": 9}, "notes_on_the_results": {"notes": ["By their coarse meshes of k-points, the list's energies can be several meV off.", "One compound that might be among its lowest competing phases, Cu₃Co₂₁O₃₂ (from the Materials Project, space group R3m, with 56 atoms in its primitive cell), went uncalculated, so the energy above the hull may be too low.", "Spins are opposed in all of the Cu–Cu pairs at 3.27 Å and in all of the Co–Co pairs at 3.39 Å. The pairs that O bridges at over 140° are Cu–O–Cu at 3.83 Å (167 to 171°), all opposed; and Co–O–Cu at 4.09 Å (156°), all parallel.", "This is the lowest state found from 21 collinear starts. The list's distances and energies, per Cu or Co atom, are from rougher runs with fewer k-points, on the structure relaxed from parallel spins. With the two compared states relaxed and with the full k-points, this state lies 9.2 meV per Cu or Co atom below the state whose large Co spins are parallel. The list leaves out further states, from −46 up. In the list, the states at −11.3 and 0 are metals.", "The electrons with a U may settle in several states, and this is the lowest that a search found in this cell.", "The crystal has moments on Cu, which has no U, and in our tests on such compounds the gap in r²SCAN+U was typically a third of HSE06's."]}}